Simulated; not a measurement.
{"formula": "LaCuSe2", "space_group": "P2_1/c", "property": "band gap under pressure", "method": {"name": "r²SCAN, from cells of slightly less and more volume with the shape and atoms relaxed, at 0 K", "program": "dft", "known_error": "In our tests of r²SCAN on nine mostly stiff crystals without moments, the gap's dE/d ln V was on average 1.0 eV from the measured one and its dE/dP 7 meV per GPa, though a soft crystal's error per GPa can be many times that."}, "notes": ["The remaining notes are on the crystal's structure and ground state.", "r²SCAN puts Cu's and Ag's filled d levels too high, so such a compound's gap is typically 0.6 to 1.1 eV too narrow, and can close."], "caution": "Some of these results are doubtful; see the notes after them.", "structure": {"cell": {"a": 6.853, "b": 7.596, "c": 7.24, "beta": 97.26}, "sites": [["La", "4e", 0.191, 0.0503, 0.2999], ["Cu", "4e", 0.4314, 0.6571, 0.452], ["Se", "4e", 0.0901, 0.7249, 0.4985], ["Se", "4e", 0.4088, 0.1144, 0.7229]], "relaxed_in": "r²SCAN", "starting_structure": "a measured one from the Crystallography Open Database"}, "values": {"gap_slope_with_pressure_meV_per_GPa": -1.4, "gap_slope_with_log_volume_eV": 0.09, "least_direct_gap_slope_with_log_volume_eV": 0.09, "hydrostatic_bulk_modulus_GPa": 62.3}, "ground_state": {"method": "r²SCAN", "program": "dft", "energy_above_hull_meV_per_atom": 0, "band_gap_eV": 1.2, "magnetic_order": "none"}, "notes_on_the_results": {"notes": ["With 2% less and more volume (steps of 0.02 in ln V), and the shape and atoms relaxed, the pressure changes by +1.30 and −1.19 GPa, which is a bulk modulus of 62.3 GPa. Each 1% of volume changes a by 0.47%, b by 0.21% and c by 0.32%, and the angles too.", "The r²SCAN gap changes by −4 meV when squeezed and by −1 meV when stretched, so dE/d ln V is 0.09 eV and dE/dP is −1.4 meV per GPa. The two sides differ, so that slope is rough.", "The gap stays direct, so the least direct gap has nearly the same slope.", "A slope of under 1 eV in the volume is within the method's error, so even its sign is unsure."]}, "run_times": {"this_property": ["r²SCAN relaxation in a fixed cell, 9 runs (16 atoms, 108 k-points): from 16 s (1 step) to 46 s (5 steps) on 16 vCPUs (AMD EPYC), summing to 5.0 min.", "r²SCAN single point with band energies, 3 runs (16 atoms, 36 k-points): from 14 s (bands at 36 k-points) to 17 s (bands at 49 k-points) on 16 vCPUs (AMD EPYC), summing to 46 s.", "Together these used 92 vCPU-minutes."]}}